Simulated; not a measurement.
{"formula": "Cr2B", "space_group": "I4/mcm", "property": "core-level shift in X-ray photoemission", "of": {"line": "Cr 2p", "reference": "chromium, in space group 229"}, "method": {"name": "r²SCAN without spin–orbit coupling, with a core electron lifted to the Fermi level on one atom in a supercell of 48 atoms, and the valence electrons relaxed (ΔSCF). Our own script subtracts the reference crystal's result", "program": "VASP 6.6.1", "known_error": "In our tests on 43 lines of metals it missed the measured shifts by 0.3 eV on average, and Pd's and Pt's in intermetallics were about 0.6 too high."}, "notes": ["A positive shift is a higher binding energy than the reference's. The initial-state part is from the level's depth in the ground state, and the screening part is positive where the hole is screened less well than in the reference. Satellites, vibrations and surfaces are left out.", "The level's depth is from the crystal's own cell, and the screening part from two runs of the supercell with the same settings, with the hole and without. There the hole's atom is a species of its own, and the others may have softer PAW files.", "The reference was calculated at its measured structure.", "The remaining notes are on the crystal's structure and ground state.", "A real form can lie above another if it is made at high pressure or temperature. DFT can also misrank two forms, as r²SCAN puts rutile above anatase, and hcp Co above bcc.", "r²SCAN puts the magnetic metals Cr, Fe and Co too low in energy beside many of their compounds, so one that has been made can seem unstable, most of all where that element is among its competing phases."], "values": {"binding_energy_from_the_fermi_level_eV": 574.11, "binding_energy_shift_eV": -0.15, "initial_state_part_eV": -0.11, "screening_part_eV": -0.04, "counted_from": "the Fermi level", "reference_counted_from": "the Fermi level"}, "structure": {"cell": {"a": 5.108, "c": 4.245}, "sites": [["Cr", "8h", 0.166, 0.666, 0], ["B", "4a", 0, 0, 0.25]], "relaxed_in": "r²SCAN", "starting_structure": "a measured one from the Crystallography Open Database"}, "ground_state": {"method": "r²SCAN", "program": "our DFT code", "energy_above_hull_meV_per_atom": 66, "magnetic_order": "none"}, "notes_on_the_results": {"notes": ["The remaining notes are on the crystal's structure and ground state.", "Another structure of this formula, one from the Materials Project in space group Fddd, lies 7 meV per atom below the crystal."]}, "run_times": {"this_property": ["VASP, r²SCAN ground state with its core levels, 2 runs: 15 s (1 atom, 26×26×26 k-mesh) and 72 s (6 atoms, 12×12×12 k-mesh) on 16 vCPUs.", "VASP, r²SCAN ΔSCF core-level binding energy from a ground state and a core-hole run, 2 runs: 7.9 min (48 atoms, 45 k-points) and 8.5 min (32 atoms, 4×4×4 k-mesh) on 16 vCPUs (AMD EPYC).", "Together these used 4.8 vCPU-hours.", "Its runs, timed or not, include those on its reference."]}}